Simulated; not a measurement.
{"formula": "Ba2ZnGa3", "space_group": "Fmmm", "property": "Bader charges", "method": {"name": "r²SCAN, with Bader's analysis of the density", "program": "our DFT code", "known_error": "In our tests on over 100 crystals, our DFT code's and VASP's mean charges of an element differed by 0.01 e in the median, and by about 0.3 e at most, in perchlorates, where our DFT code's match a calculation with all the electrons."}, "notes": ["A Bader charge is not an oxidation state: in a salt it's usually smaller, and in an alloy it also counts how the atoms share the space.", "Our own script averages the atoms' charges, and gives any maximum of the density on a bond between two like atoms of a non-metal or metalloid to those atoms.", "Electrons between the atoms, as in an electride, count as an atom's unless the density has a maximum there."], "values": {"mean_charges_e": {"Ba": 1.22, "Zn": -0.44, "Ga": -0.66}, "mean_basin_volumes_Å3": {"Ba": 30.2, "Zn": 25.5, "Ga": 28.8}}, "structure": {"cell": {"a": 8.83, "b": 10.214, "c": 15.279}, "sites": [["Ba", "8f", 0.25, 0.25, 0.25], ["Ba", "8h", 0, 0.247, 0], ["Zn", "8i", 0, 0, 0.167], ["Ga", "8i", 0, 0, 0.3339], ["Ga", "16n", 0.2477, 0, 0.4172]], "relaxed_in": "r²SCAN", "starting_structure": "a calculated one from the Alexandria database"}, "ground_state": {"method": "r²SCAN", "program": "our DFT code", "energy_above_hull_meV_per_atom": 27, "magnetic_order": "none"}, "run_times": {"this_property": ["Our DFT code, r²SCAN single point with Bader charges (12 atoms, 288 k-points): 19 s on 16 vCPUs (AMD EPYC)."]}}